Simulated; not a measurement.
{"material": "Zr₃Cu₄Si₂ on 4H-SiC(000-1)", "family": "contacts to silicon carbide", "design": {"semiconductor": "4H-SiC", "face": "(000-1)", "contact": "Zr3Cu4Si2"}, "name": "Zr₃Cu₄Si₂ on 4H-SiC(000-1)", "semiconductor": "4H-SiC", "semiconductor_face": "(000-1)", "contact": "Zr3Cu4Si2", "contact_structure": "relaxed from COD 1539121", "contact_space_group": "P-62m", "spin": "none, so any magnetic order is left out", "terminating_element": null, "segregated_element": null, "method": "Periodic cells of alternating semiconductor and contact, each with two interfaces and its own orientation of the contact, which takes the strain. The learned potential PET-MAD chose each cell's endings and arrangement. Our DFT code then relaxed all but the semiconductor's middle in r²SCAN (PAW, 480 eV). A barrier joins r²SCAN's Fermi level to the bulk's HSE06 band edges through the electrostatic potential in that middle, with spin–orbit coupling in the valence edge. It is the named face's, and the interface energy is the mean of that face's and the opposite one's. The interface energy is against the bulk semiconductor and the strained contact, whose strain energy is the learned potential's, at the chemical potentials given, which are in the middle of any range that is left free, and against the pure element for any added atoms. That with no reservoir has each cell at the potentials that favour it least, of those that the two crystals allow. A relaxation has settled once its forces are under 0.12 eV/Å and the next step promises under 0.03 eV, or once they are under 0.35 eV/Å and two steps have gained under 0.03 eV.", "check_against_measurements": {"summary": "This method failed its comparison with measurements on such contacts. Against 8 published barriers of cleanly laid or reacted contacts on bare 6H-SiC, it was 0.39 eV off (root mean square), and 0.18 eV too high on average. Seven more, on oxygen-covered 3C-SiC, were 0.71 eV too low. Over all 15, the difference between two contacts was 0.51 eV off, which is worse than the 0.41 eV of predicting none, and had the right sign in only 12 of 23 pairs that differ by 0.2 eV or more. Most compounds, and interface energies, are unchecked. The calculated gaps are 0.11 to 0.14 eV under the measured ones in Hara's thesis (Kyoto University). So these values are this method's, and aren't known to be a real contact's.", "properties": {}}, "notes": ["with one cell, the barrier is that of the arrangement found, and another search could give a different one", "on this polar face the barrier is rough, as the potential's slope in the semiconductor's middle is followed in a straight line to the face", "every interface is clean and at 0 K; the search lets the outer 3 to 4 Å of each crystal mix, which for a reactive metal can take up most or all of the contact, as that may be only 11 Å thick", "the search is short and can miss the lowest arrangement, and the barriers have no image lowering or band bending", "the k-mesh is shifted to leave out the zone's centre, so states at a band's very edge aren't sampled; a negative barrier means that the Fermi level lies in the band, and its size is rough", "VASP supplied the band edges' small steps from the k-mesh to the true extrema, and the spin–orbit shift", "the search could add or remove outer atoms, so the element that meets the contact needn't be the one that usually ends this face"], "electron_barrier_eV": 0.78, "hole_barrier_eV": 2.35, "hse06_band_gap_eV": 3.14, "interface_energy_J_per_m2": 1.01, "interface_energy_with_no_reservoir_J_per_m2": 2.0, "values_are": "means over the cells", "cells_without_a_result": 0, "barrier_standard_error_eV": 0.27, "barrier_standard_error_is": "from the 0.27 eV by which such a contact's cells usually scatter", "chemical_potentials_against_the_elements_eV": {"Si": -0.36, "C": -0.36, "Zr": -0.73, "Cu": -0.55}, "cells": [{"contact_face": "(0001)", "contact_strains_percent": [-2.8, -2.8], "area_angstrom2": 32.8, "formula": "C36Cu11Si43Zr13", "electron_barrier_eV": 0.78, "hole_barrier_eV": 2.35, "interface_energy_J_per_m2": 1.01, "rough_electron_barrier_at_the_opposite_face_eV": 0.67, "k_mesh": [6, 6, 1], "largest_force_eV_per_angstrom": 0.085, "relaxation_settled": true, "thickest_mixed_layer_angstrom": 0.3, "contact_atoms": 30, "contact_atoms_over_3.6_angstrom_from_the_semiconductors": 20, "structure_from_the_learned_potential": {"lattice_angstrom": [[6.152, 0.0, 0.0], [3.076, 5.327, 0.0], [-0.006, -1.783, 37.313]], "species": ["Cu", "Cu", "Cu", "Si", "Si", "Si", "Zr", "Zr", "Zr", "Si", "Si", "Si", "Si", "C", "C", "C", "C", "Si", "Si", "Si", "Si", "C", "C", "C", "C", "Si", "Si", "Si", "Si", "C", "C", "C", "C", "Si", "Si", "Si", "Si", "C", "C", "C", "C", "Si", "Si", "Si", "Si", "C", "C", "C", "C", "Si", "Si", "Si", "Si", "C", "C", "C", "C", "Si", "Si", "Si", "Si", "C", "C", "C", "C", "Si", "Si", "Si", "Si", "C", "C", "C", "C", "Si", "Si", "Si", "Si", "C", "C", "C", "C", "Zr", "Zr", "Zr", "Zr", "Si", "Si", "Cu", "Cu", "Cu", "Zr", "Zr", "Cu", "Zr", "Si", "Cu", "Si", "Cu", "Cu", "Zr", "Zr", "Cu", "Zr"], "cartesian_positions_angstrom": [[3.822, 2.28, -14.713], [3.816, 4.838, -14.714], [7.752, 3.555, -14.717], [3.08, 0.008, -14.69], [6.156, 1.782, -14.684], [3.08, 3.559, -12.773], [1.58, 0.98, -12.532], [6.061, 3.545, -12.533], [4.678, 0.814, -12.532], [6.153, 5.329, -10.374], [1.565, 2.698, -10.37], [3.092, 5.29, -10.369], [4.575, 2.672, -10.37], [4.622, 0.879, -9.797], [6.14, 3.552, -9.795], [1.544, 0.901, -9.797], [3.077, 3.553, -9.699], [4.617, 0.888, -7.878], [6.148, 3.554, -7.877], [1.541, 0.895, -7.878], [3.077, 3.554, -7.833], [6.152, 1.778, -7.27], [7.682, 4.443, -7.258], [3.079, 1.771, -7.258], [4.619, 4.449, -7.258], [3.078, 1.773, -5.35], [4.617, 4.444, -5.349], [6.152, 1.778, -5.355], [7.686, 4.442, -5.35], [4.616, 0.889, -4.727], [6.151, 3.552, -4.727], [1.538, 0.891, -4.727], [3.076, 3.552, -4.731], [4.614, 0.888, -2.832], [6.152, 3.552, -2.832], [1.538, 0.888, -2.832], [3.076, 3.552, -2.832], [0.0, 0.0, -2.209], [7.69, 2.664, -2.209], [6.152, 5.327, -2.209], [4.614, 2.664, -2.209], [0.0, 0.0, -0.315], [7.69, 2.664, -0.315], [6.152, 5.327, -0.315], [4.614, 2.664, -0.315], [4.614, 0.888, 0.315], [6.152, 3.552, 0.315], [1.538, 0.888, 0.315], [3.076, 3.552, 0.315], [4.614, 0.888, 2.203], [6.152, 3.552, 2.203], [1.538, 0.888, 2.203], [3.076, 3.552, 2.203], [3.076, 1.776, 2.826], [4.614, 4.44, 2.826], [6.152, 1.776, 2.826], [7.69, 4.44, 2.826], [3.076, 1.776, 4.718], [4.614, 4.439, 4.718], [6.151, 1.775, 4.719], [7.69, 4.439, 4.719], [4.613, 0.887, 5.356], [6.151, 3.551, 5.358], [1.538, 0.888, 5.356], [3.076, 3.55, 5.356], [6.151, 3.549, 7.233], [3.076, 3.551, 7.234], [4.614, 0.884, 7.234], [1.536, 0.885, 7.234], [3.074, -0.002, 7.864], [6.151, -0.003, 7.862], [4.613, 2.66, 7.864], [7.69, 2.661, 7.864], [6.151, 5.31, 9.75], [4.628, 2.669, 9.751], [7.677, 2.671, 9.75], [0.0, -0.002, 9.751], [4.619, 0.873, 10.389], [3.084, 3.56, 10.39], [1.524, 0.888, 10.39], [6.152, 3.55, 10.411], [3.078, 1.772, 12.013], [6.06, 1.776, 12.246], [7.735, 4.354, 12.248], [4.662, 4.516, 12.248], [6.15, 3.549, 14.36], [6.151, -0.001, 14.368], [1.614, 1.76, 14.423], [3.794, 3.047, 14.424], [3.818, 0.512, 14.426], [7.937, 4.005, 16.437], [5.65, 1.777, 16.438], [3.074, 1.774, 16.47], [4.864, 4.873, 16.439], [6.151, 3.551, 18.493], [3.816, 3.058, 18.506], [6.149, -0.001, 18.493], [3.816, 0.489, 18.508], [1.591, 1.773, 18.508], [7.929, 4.021, 20.548], [5.664, 1.776, 20.547], [3.074, 1.776, 20.559], [4.855, 4.861, 20.547]]}, "structure_relaxed_in_r2scan": {"lattice_angstrom": [[6.152, 0.0, 0.0], [3.076, 5.327, 0.0], [0.004, -1.784, 37.288]], "species": ["Cu", "Cu", "Cu", "Si", "Si", "Si", "Zr", "Zr", "Zr", "Si", "Si", "Si", "Si", "C", "C", "C", "C", "Si", "Si", "Si", "Si", "C", "C", "C", "C", "Si", "Si", "Si", "Si", "C", "C", "C", "C", "Si", "Si", "Si", "Si", "C", "C", "C", "C", "Si", "Si", "Si", "Si", "C", "C", "C", "C", "Si", "Si", "Si", "Si", "C", "C", "C", "C", "Si", "Si", "Si", "Si", "C", "C", "C", "C", "Si", "Si", "Si", "Si", "C", "C", "C", "C", "Si", "Si", "Si", "Si", "C", "C", "C", "C", "Zr", "Zr", "Zr", "Zr", "Si", "Si", "Cu", "Cu", "Cu", "Zr", "Zr", "Cu", "Zr", "Si", "Cu", "Si", "Cu", "Cu", "Zr", "Zr", "Cu", "Zr"], "cartesian_positions_angstrom": [[3.824, 2.273, -14.72], [3.809, 4.843, -14.725], [7.744, 3.541, -14.721], [3.076, 0.001, -14.677], [6.149, 1.776, -14.675], [3.078, 3.555, -12.79], [1.571, 0.967, -12.502], [6.069, 3.543, -12.497], [4.666, 0.822, -12.499], [6.153, 5.329, -10.376], [1.559, 2.689, -10.383], [3.089, 5.299, -10.385], [4.583, 2.667, -10.384], [4.618, 0.881, -9.774], [6.144, 3.553, -9.776], [1.543, 0.895, -9.775], [3.077, 3.552, -9.702], [4.614, 0.885, -7.877], [6.15, 3.554, -7.878], [1.541, 0.889, -7.877], [3.076, 3.552, -7.844], [6.152, 1.776, -7.262], [7.685, 4.441, -7.247], [3.078, 1.771, -7.246], [4.618, 4.444, -7.246], [3.077, 1.773, -5.35], [4.616, 4.442, -5.35], [6.152, 1.776, -5.357], [7.687, 4.441, -5.35], [4.616, 0.888, -4.722], [6.152, 3.55, -4.722], [1.537, 0.889, -4.722], [3.076, 3.552, -4.725], [4.614, 0.888, -2.832], [6.152, 3.552, -2.832], [1.538, 0.888, -2.832], [3.076, 3.552, -2.832], [0.0, 0.0, -2.209], [7.69, 2.664, -2.209], [6.152, 5.327, -2.209], [4.614, 2.664, -2.209], [0.0, 0.0, -0.315], [7.69, 2.664, -0.315], [6.152, 5.327, -0.315], [4.614, 2.664, -0.315], [4.614, 0.888, 0.315], [6.152, 3.552, 0.315], [1.538, 0.888, 0.315], [3.076, 3.552, 0.315], [4.614, 0.888, 2.203], [6.152, 3.552, 2.203], [1.538, 0.888, 2.203], [3.076, 3.552, 2.203], [3.076, 1.776, 2.826], [4.614, 4.44, 2.826], [6.152, 1.776, 2.826], [7.69, 4.44, 2.826], [3.076, 1.776, 4.721], [4.613, 4.44, 4.721], [6.151, 1.776, 4.722], [7.689, 4.44, 4.721], [4.612, 0.888, 5.354], [6.151, 3.552, 5.354], [1.538, 0.889, 5.354], [3.076, 3.551, 5.353], [6.151, 3.552, 7.24], [3.075, 3.553, 7.242], [4.614, 0.887, 7.242], [1.536, 0.888, 7.242], [3.074, -0.001, 7.866], [6.151, 0.0, 7.859], [4.614, 2.664, 7.865], [7.688, 2.665, 7.866], [6.15, 5.315, 9.759], [4.624, 2.67, 9.757], [7.678, 2.671, 9.759], [-0.0, 0.001, 9.751], [4.617, 0.879, 10.393], [3.082, 3.561, 10.394], [1.526, 0.89, 10.395], [6.15, 3.551, 10.421], [3.076, 1.778, 12.032], [6.077, 1.777, 12.214], [7.724, 4.378, 12.209], [4.653, 4.504, 12.212], [6.154, 3.55, 14.352], [6.154, -0.003, 14.351], [1.608, 1.77, 14.44], [3.814, 3.046, 14.441], [3.814, 0.499, 14.441], [7.944, 4.001, 16.452], [5.65, 1.768, 16.453], [3.077, 1.772, 16.457], [4.869, 4.871, 16.455], [6.154, 3.546, 18.49], [3.823, 3.058, 18.496], [6.154, -0.005, 18.489], [3.82, 0.482, 18.497], [1.591, 1.772, 18.496], [7.932, 4.021, 20.53], [5.674, 1.769, 20.532], [3.076, 1.772, 20.543], [4.856, 4.85, 20.531]]}}], "notes_on_the_results": {"notes": ["the search could add or remove atoms at the chemical potentials given, as if from a reservoir, and the interface energy includes what that gained; had the two crystals been their only source, with pure elements left over, the same cells would give 2.00 J/m², or less if those elements reacted in turn"]}, "run_times": ["structure search with the learned potential PET-MAD (103 atoms): 527 s on 16 vCPUs (AMD EPYC).", "r²SCAN relaxation in our DFT code (103 atoms): 138 s on 16 vCPUs (AMD EPYC).", "r²SCAN single point in our DFT code (103 atoms): 279 s on 16 vCPUs (AMD EPYC)."]}